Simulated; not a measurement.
{"step": "Al(N(CH3)2)2(acac)* → Al(N(CH3)2)2* + acac*", "abbreviations": {"acac": "acetylacetonate, C5H7O2"}, "face": "θ-CuAl₂(001)", "about": "Part of a network of reactions for the thermal atomic layer deposition of CuAl2 on itself. The slab was cut from the crystal at rev-vdW-DF2's lattice (a = 6.044, c = 4.870 Å), and is 7.1 Å thick, with its lowest 55% of atoms held and Al outermost. In rev-vdW-DF2 it had the lowest surface energy of 29 endings of 9 low-index faces that aren't polar, each in its smallest cell, at chemical potentials midway between those of the film's equilibria with its two neighbouring solids. In rev-vdW-DF2's tests of this slab with Cl, CO and an adatom, a finer k-mesh than the energies' moved an energy of adsorption by up to 0.07 eV (5.8%), a wider cell (where the site was the same) by 0.02 eV (1.8%), and more held layers by 0.10 eV (8.0%), where the percentages are of those energies' mean size. The film is taken to be this form of the crystal, though it may grow in another, or be amorphous.", "method": "Plane-wave PAW DFT in our DFT code. rev-vdW-DF2 made the structures and vibrations, from starts that learned potentials proposed, and r²SCAN+rVV10, optB88-vdW and RPBE are single points on those structures. optB88-vdW is close kin to rev-vdW-DF2, so their agreement shows little, and RPBE has no dispersion, so it binds large fragments too weakly. A star marks what is adsorbed. Each fragment is alone in its cell on a clean face, where a film that grows is crowded and rough. Energies are electronic, with no zero-point energy unless they say so. The slab is Al80Cu30, with its lowest 60 atoms held, in a cell of 1.83 nm² by 27.5 Å, with a dipole correction. Its k-mesh is 2×2 shifted for structures and 3×3 for energies, which are extrapolated from a Gaussian smearing of 0.2 eV. Each energy had a search for lower electronic states. rev-vdW-DF2's also tested for a magnet, and the other methods have spin only where it found one. Wavenumbers are with the slab held still, so by the reduced mass the stretch of a bond to one of its atoms is too low, by up to about half where that atom is much the lighter. Reactants and products are each at their lowest found, and apart, from runs that aren't among those timed here. Free molecules and solids were relaxed in rev-vdW-DF2 too, in cells and meshes of their own, and each method has one cutoff for them and the slab. Atoms count as bonded within 1.22 times the sum of their covalent radii plus 0.1 Å, and hollows of different stacking aren't told apart.", "search": "The learned potential PET-MAD began 32 scans, and refined the lowest, which it also tried at 24 other places. Another learned potential climbed from 32 copies of the lowest tops. DFT tried 3 of the lowest paths, and a lower one may exist. Moves between sites and conformers are taken to be faster than the step. One calculator jumped between all these structures, which is the likely cause of any warning on its trajectory's energy.", "known_errors": ["Against 15 barriers of small molecules on Ru, Rh, Ir and NiAl, derived from measurements (three are those of functionals that match molecular beams, one of them RPBE), the mean absolute error was 0.41 eV (46% of the mean size) in rev-vdW-DF2, 0.50 (55%) in r²SCAN+rVV10, 0.35 (39%) in optB88-vdW and 0.16 (18%) in RPBE. On average rev-vdW-DF2 put the 7 from the gas 0.56 eV (77%) too low, the 5 splittings on the surface 0.29 eV (31%) too low and the 3 recombinations 0.28 eV (22%) too high. In rev-vdW-DF2, 29 differences between them of over 0.2 eV (0.87 on average) were 58% off, and 86% had the right sign. So rev-vdW-DF2 missed our pass mark (0.2 eV and 25%, with differences under 50% off and 85% right in sign). RPBE met it. Trends between faces are barely tested. No measured case had a halogen, a precursor or a large ligand, or was on Mo or a silicide.", "In all 26 whole reactions that were checked against tabulated enthalpies (of metal halides, carbonyls and RuO₄), all four methods put the way from the gaseous precursor to the film too far uphill, by a mean 1.6 to 1.9 eV a molecule (47% to 57% of the mean size). Their spread doesn't show this error, and how it's shared among the steps is unknown.", "A random 162 steps were searched again on PET-MAD alone, about three times as hard and from another seed. In rev-vdW-DF2 its top was over 0.1 eV lower (about 14% of a typical barrier) in 24, and that much higher in 11. Only 10 of the lower ones were converged saddles that lead to the products, and those were at most 0.5 eV lower.", "As a test of the program alone, VASP made r²SCAN+rVV10 single points on the same structures for 1099 steps of smaller fragments without spin. Its barriers differed from our DFT code's by a mean 0.004 eV (0.6% of their mean size), and by at most 0.03."], "outcome": "The top is a saddle that was converged on DFT's forces, with a negative curvature along its mode. DFT relaxations from its two sides gave the structures before and after it. Those could stop at 0.05 eV/Å, so either may be a shelf and no true minimum. It's the highest point of a path of several stages, not all of which DFT followed. The reactants are still whole on both sides of this saddle, so it only changes how they're bound. A further search went on from there towards the products, and its top lies 0.17 eV lower in rev-vdW-DF2.", "top_above_the_reactants_eV": {"rev-vdW-DF2": 1.23, "r²SCAN+rVV10": 1.33, "optB88-vdW": 1.21, "RPBE": 1.23, "range": "0.12 eV, 10% of their mean size (0.12 eV without RPBE)"}, "top_above_the_free_molecule_eV": {"rev-vdW-DF2": -1.49, "r²SCAN+rVV10": -1.69, "optB88-vdW": -1.71, "RPBE": 0.6, "range": "2.31 eV, 168% of their mean size (0.22 eV without RPBE)", "signs": "differ, but only by RPBE's"}, "reaction_energy_eV": {"rev-vdW-DF2": -0.04, "r²SCAN+rVV10": 0.18, "optB88-vdW": -0.09, "RPBE": -0.02, "range": "0.27 eV, of values near zero (0.27 eV without RPBE)", "signs": "differ"}, "rates": {"about": "By transition-state theory, at kT/h over the highest in free energy of the top and the two sides, with no tunnelling, diffusion or count of equivalent paths. Where two fragments meet, a constant is per site, and is to be multiplied by both coverages. The adsorbate's atoms vibrate harmonically on a rigid slab, with imaginary modes and those under 50 cm⁻¹ raised to that, which understates the entropy of what is loosely bound.", "°C": [200, 300, 400], "forward": {"rev-vdW-DF2_zero_point_change_to_the_top_eV": -0.01, "rev-vdW-DF2_prefactor_over_the_top_at_300_°C_per_s": "3.4e+12", "log10_rate_constant_per_s": {"rev-vdW-DF2": [-0.4, 1.9, 3.5], "r²SCAN+rVV10": [-1.5, 1.0, 2.7], "optB88-vdW": [-0.2, 2.0, 3.6], "RPBE": [-0.4, 1.9, 3.5], "range": [1.3, 1.0, 0.9], "range_without_RPBE": [1.3, 1.0, 0.9]}}, "backward": {"rev-vdW-DF2_zero_point_change_to_the_top_eV": 0.01, "rev-vdW-DF2_prefactor_over_the_top_at_300_°C_per_s": "1.8e+13", "log10_rate_constant_per_s": {"rev-vdW-DF2": [-0.4, 2.0, 3.7], "r²SCAN+rVV10": [0.9, 3.1, 4.6], "optB88-vdW": [-0.7, 1.7, 3.5], "RPBE": [-0.2, 2.2, 3.8], "range": [1.6, 1.4, 1.1], "range_without_RPBE": [1.6, 1.4, 1.1]}}, "from_the_gas": {"about": "Of an ideal gas that is trapped at every collision, and then either leaves or takes this step, on 15 sites a nm².", "collisions_per_site_and_s_at_10_Pa": [5500.0, 5000.0, 4600.0], "log10_chance_per_collision": {"rev-vdW-DF2": [0.0, 0.0, 0.0], "r²SCAN+rVV10": [0.0, 0.0, 0.0], "optB88-vdW": [0.0, 0.0, 0.0], "RPBE": [-15.3, -14.1, -13.2], "range": [15.3, 14.1, 13.2], "range_without_RPBE": [0.0, 0.0, 0.0]}}}, "in_rev-vdW-DF2": {"apart": {"Al(N(CH3)2)2(acac)*": "Al to 1 Al; C to 1 Al (×2); O to 1 Al; N to 1 Al", "Al(N(CH3)2)2*": "Al to 4 Al; N to 1 Al (×2)", "acac*": "C to 1 Al (×2); O to 2 Al; O to 1 Al"}, "along_the_path": {"before": {"eV_against_the_top_on_the_structures_mesh": -1.01, "parting_Al1–O7_Å": 1.8, "bonded": "Al to 1 Al; C to 1 Al; O to 1 Al (×2); N to 1 Al"}, "top": {"eV_against_the_top_on_the_structures_mesh": 0.0, "parting_Al1–O7_Å": 1.78, "bonded": "Al to 1 Al; C to 1 Al; O to 1 Al (×2); N to 1 Al"}, "after": {"eV_against_the_top_on_the_structures_mesh": -0.75, "parting_Al1–O7_Å": 1.85, "bonded": "Al to 3 Al; C to 1 Al; O to 1 Al (×2); N to 1 Al"}}, "at_the_top": {"bonds_to_the_slab_Å": {"Al1–Al(s)": [2.81], "C6–Al(s)": [2.1], "O7–Al(s)": [1.88], "O15–Al(s)": [1.81], "N20–Al(s)": [2.07]}, "own_bonds_Å": {"C2–C6": 1.53, "Al1–O7": 1.78, "C6–O7": 1.52, "C6–C8": 1.49, "C8–C10": 1.35, "C10–C11": 1.5, "C10–O15": 1.38, "Al1–N20": 1.93, "C16–N20": 1.49, "N20–C21": 1.49, "Al1–N29": 1.79, "C25–N29": 1.45, "N29–C30": 1.45}, "bader_charge_e": "not given, as its basins were doubtful", "work_function_eV": {"clean": 4.06, "with_it": 3.45}, "largest_move_of_a_slab_atom_Å": 0.76, "wavenumbers_cm-1": "128i 48 69 72 76 83 93 110 122 143 183 185 190 202 213 224 229 236 241 256 262 268 274 299 311 336 359 363 379 402 448 462 506 529 586 588 633 684 738 790 864 887 923 977 982 997 1008 1018 1055 1058 1069 1078 1080 1124 1132 1139 1157 1166 1196 1264 1293 1340 1357 1377 1396 1402 1411 1413 1414 1415 1421 1423 1427 1428 1437 1440 1447 1455 1473 1637 2843 2853 2872 2883 2895 2897 2914 2914 2952 2960 2972 2981 2986 2991 2996 3005 3008 3028 3062", "structure_Å": "Al1 0.00 0.00 2.66; C2 -3.62 -0.75 2.85; H3 -3.93 0.17 2.32; H4 -4.51 -1.38 2.98; H5 -3.24 -0.47 3.84; C6 -2.56 -1.51 2.06; O7 -1.45 -0.52 1.76; C8 -2.09 -2.67 2.87; H9 -2.84 -3.11 3.52; C10 -0.85 -3.20 2.89; C11 -0.42 -4.36 3.73; H12 -0.05 -5.18 3.09; H13 0.41 -4.07 4.39; H14 -1.25 -4.74 4.35; O15 0.14 -2.67 2.09; C16 2.72 -0.96 2.90; H17 2.37 -1.92 2.49; H18 2.64 -1.01 4.00; H19 3.78 -0.81 2.63; N20 1.90 0.17 2.37; C21 2.38 1.42 3.02; H22 2.33 1.35 4.11; H23 1.77 2.28 2.69; H24 3.43 1.61 2.72; C25 -1.54 1.50 4.51; H26 -1.18 2.47 4.90; H27 -2.08 1.70 3.57; H28 -2.28 1.11 5.25; N29 -0.44 0.58 4.30; C30 0.29 0.32 5.53; H31 1.10 -0.40 5.38; H32 0.72 1.25 5.97; H33 -0.38 -0.11 6.30; Al(s) -0.99 0.07 0.04; Al(s) -3.28 -2.03 0.16; Al(s) 0.19 -3.16 0.35; Al(s) 2.19 0.44 0.33"}}, "notes": ["Whatever has over nine atoms other than H is in a wider cell than the rest. Each energy is taken against its own cell's clean slab.", "No barrier was sought between the gas and its adsorbed state."], "notes_on_the_results": {"doubts": ["acac* moves an atom of the slab by 0.8 Å, so it doesn't simply lie on the face as that was cut.", "The top moves an atom of the slab by 0.76 Å, so it doesn't simply lie on the face as that was cut."]}, "run_times": ["a search for a fragment's poses with the learned potential PET-MAD (143 atoms): 1,502 s on 16 vCPUs (Intel Xeon).", "a search for a step's saddles with the learned potential PET-MAD, 2 runs (143 atoms): 1,115 to 3,158 s each on 16 vCPUs (AMD EPYC).", "rev-vdW-DF2 search for a saddle and its ends in our DFT code, with the learned potential PET-MAD choosing the steps, 3 runs (143 atoms): 3,385 to 4,737 s each on 16 vCPUs (Intel Xeon).", "rev-vdW-DF2 relaxation of a slab in our DFT code (110 atoms): 31 s on 16 vCPUs (AMD EPYC).", "rev-vdW-DF2 single point on a slab in our DFT code, with a search for lower electronic states, 3 runs (110 to 143 atoms): 26 to 926 s each on 16 vCPUs (AMD EPYC, Intel Xeon).", "r²SCAN+rVV10 single point on a slab in our DFT code, with a search for lower electronic states, 2 runs (110 to 143 atoms): 165 to 241 s each on 16 vCPUs (AMD EPYC).", "optB88-vdW single point on a slab in our DFT code, with a search for lower electronic states, 2 runs (110 to 143 atoms): 61 to 297 s each on 16 vCPUs (AMD EPYC, Intel Xeon).", "RPBE single point on a slab in our DFT code, with a search for lower electronic states, 2 runs (110 to 143 atoms): 47 to 63 s each on 16 vCPUs (AMD EPYC).", "searches for saddles and their ends with a learned potential, and not DFT (143 atoms): 27 s on one shared H100.", "rev-vdW-DF2 force constants of an adsorbate by finite differences in our DFT code, 6 runs (143 atoms): 725 to 3,562 s each on 16 vCPUs (AMD EPYC, Intel Xeon)."]}